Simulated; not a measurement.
{"formula": "Ba2NiNpS5", "space_group": "Cmc2_1", "property": "refractive index and optical absorption", "method": {"name": "r²SCAN+rVV10 by independent particles, moved to HSE06's gap, without excitons, local fields, phonons or spin–orbit coupling", "program": "dft", "known_error": "We have no test on magnets, and in our tests on 54 other crystals with direct gaps over 1.2 eV, it missed the refractive index measured below the gap by 3% on average."}, "notes": ["Spin–orbit coupling, which is left out, splits a partly filled f shell, and may change the gap and this spectrum markedly.", "HSE06 can open a false gap in a magnetic chalcogenide, pnictide or intermetallic compound of V, Cr, Fe, Co or Ni that is really a metal, or make a real gap far too wide: in one of our tests three times the measured one.", "The onsets share the error of HSE06's gap. We have no test on such magnets, and in our tests on four magnetic dioxides of actinides HSE06 missed the measured gap by 0.3 eV on average.", "The remaining notes are on the crystal's structure and ground state.", "A partly filled 5f shell has several states in r²SCAN, and a calculation can end in one that is up to 0.1 eV per atom above the lowest, with another gap and another ranking of the magnetic orders.", "The ground state's moments on neptunium are the spins alone, without the orbital moments that spin–orbit coupling brings. The real moments on neptunium, and their order, may be quite different, or they may vanish.", "r²SCAN puts the filled 5f levels of neptunium too high and the empty ones too low, so the real gap may be much wider than r²SCAN's.", "r²SCAN+rVV10 can choose the wrong magnetic order, or give one to a crystal that really has none."], "caution": "Some of these results are doubtful; see the notes after them.", "values": {"refractive_index_at_long_wavelengths": 2.41, "electronic_permittivity": 5.8, "refractive_index_at_589_nm": 2.69, "refractive_index_at_589_nm_by_polarisation": {"along a": 2.94, "along b": 2.64, "along c": 2.49}, "birefringence_at_long_wavelengths": 0.206, "birefringence_at_589_nm": 0.451, "abbe_number": null, "onset_of_direct_absorption_at_1_per_μm_eV": 2.06, "onset_above_band_gap_eV": 0.07, "onset_of_direct_absorption_at_10_per_μm_eV": 2.53, "direct_absorption_at_589_nm_per_μm": 1.8, "efficiency_of_an_ideal_solar_cell_0.5_μm_thick_by_direct_absorption_percent": 19.2}, "structure": {"cell": {"a": 4.16, "b": 17.379, "c": 12.726}, "sites": [["Ba", "4a", 0, 0.1222, 0], ["Ba", "4a", 0, 0.1155, 0.3584], ["Ni", "4a", 0, 0.4436, 0.0978], ["Np", "4a", 0, 0.1933, 0.6884], ["S", "4a", 0, 0.039, 0.6705], ["S", "4a", 0, 0.3148, 0.0457], ["S", "4a", 0, 0.3025, 0.3279], ["S", "4a", 0, 0.3433, 0.6798], ["S", "4a", 0, 0.5004, 0.9394]], "relaxed_in": "r²SCAN+rVV10", "starting_structure": "a calculated one from the Alexandria database"}, "ground_state": {"method": "r²SCAN+rVV10", "program": "dft", "energy_above_hull_meV_per_atom": 27, "magnetic_order": "antiferromagnetic"}, "notes_on_the_results": {"notes": ["Every transition is moved up by 1.37 eV, which makes the least direct gap 1.99 eV, as in HSE06. That is also its band gap.", "The transition across r²SCAN+rVV10's least direct gap is forbidden or nearly so: its Kane energy 2|p|²/m is under 0.01 eV. The first transition at that point whose mean Kane energy is 1 eV or more lies 2.87 eV higher.", "Some polarisation reaches 1 per μm at 2.03 eV, and at 2.39 eV all of them do, a spread of 0.37 eV. By axis, it is first reached at 2.03 eV along a, 2.36 eV along b and 2.39 eV along c. In between, the strongest absorption falls back to 1.2 per μm, at 2.33 eV.", "Up to 9 eV, the mean ε₂, smoothed by 0.1 eV, has peaks of 4.7 at 5.6 eV and 6.9 at 8.1 eV.", "Light of 589 nm lies above the direct gap, so the index there is the real part of a complex one, which we haven't tested and which can change fast with the wavelength. The mean index rises by 0.2917 from 656 to 486 nm, for an Abbe number of 5.8, which doesn't count, since the crystal absorbs at or near those wavelengths.", "Sunlight (AM1.5G) offers 14.9 mA/cm² above the band gap of 1.99 eV, of which a film 500 nm thick on a mirror, with no reflection at its front, absorbs 12.4. With only the radiative loss of a perfect absorber with that gap, a film's efficiency would be 19.2%. That is as uncertain as the absorption near the edge.", "The shift exceeds the gap that it corrects, so the strength of the absorption near the edge is uncertain. Where that absorption is strong, the index is uncertain too, even at long wavelengths. In a magnet one shift for all transitions is crude, and those within an ion's own shell, which colour many such crystals, are missing. Its magnetic order, with its orbitals, has less symmetry than the given structure, and so adds to any difference between polarisations. Domains, or warmth, would average that part out. With Np, spin–orbit coupling could lower the edge by anything from almost nothing to about 1.2 eV, and no value from this spectrum is corrected for that. If p, d or f levels of Np form a band edge, spin–orbit coupling mixes them, which can brighten a weak or forbidden transition, though not one that parity forbids, and can shrink the spread between polarisations. r²SCAN+rVV10 misplaces the f levels of Np, so the transitions from or to them are unreliable.", "The order of its spins splits polarisations that the given structure makes alike, so the spread of the onsets is unsure, and the birefringence may owe something to that order.", "The remaining notes are on the crystal's structure and ground state.", "The ground state's band edges weren't searched for again with spin–orbit coupling, so its gap with that may be too wide."]}, "run_times": {"this_property": ["HSE06 single point with band energies, with its SCF unconverged, 2 runs (36 atoms, 6 k-points, bands at 6 k-points, spin-polarised): 4.2 to 8.2 min each on 32 vCPUs (Intel Xeon).", "PBEsol+U single point (36 atoms, 4 k-points, spin-polarised): 4.9 min on 16 vCPUs (Intel Xeon).", "PBEsol+U single point (36 atoms, 4 k-points, spin-polarised): 3.6 min on 4 vCPUs (Intel Xeon).", "PBEsol+U search for the lowest filling of the orbitals (36 atoms, 4 k-points, spin-polarised, light settings): 13 min on 4 vCPUs (Intel Xeon).", "HSE06 single point with band energies (36 atoms, 6 k-points, bands at 6 k-points, spin-polarised): 17 min on 32 vCPUs (Intel Xeon).", "r²SCAN+rVV10 single point with independent-particle optics, 2 runs (36 atoms, 72 k-points, spin-polarised): 27 min (1 k-point for the optics, 162 empty bands) and 3.9 h (274 empty bands, k·p interpolation between the k-points) on 16 vCPUs.", "Together these used 88 vCPU-hours."]}}